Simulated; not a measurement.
{"formula": "C12H12CoO6", "space_group": "P2_1/c", "property": "band gap and magnetic moments under pressure", "method": {"name": "r²SCAN+rVV10, from cells of slightly less and more volume with the shape and atoms relaxed, at 0 K", "program": "dft", "known_error": "In our tests of r²SCAN on nine mostly stiff crystals without moments, the gap's dE/d ln V was on average 1.0 eV from the measured one and its dE/dP 7 meV per GPa, though a soft crystal's error per GPa can be many times that, and those tests say nothing of a magnet's slopes."}, "notes": ["The remaining notes are on the crystal's structure and ground state.", "Without a U, the gap in r²SCAN+rVV10 of a compound with moments on an open d shell can be several times too narrow.", "r²SCAN+rVV10 can choose the wrong magnetic order, or give one to a crystal that really has none."], "caution": "The crystal's structure or ground state is in some doubt; see the notes after the results.", "values": {"gap_slope_with_pressure_meV_per_GPa": -109, "gap_slope_with_log_volume_eV": 2.06, "least_direct_gap_slope_with_log_volume_eV": 1.96, "log_moment_slope_with_log_volume": -0.01, "hydrostatic_bulk_modulus_GPa": 18.8}, "structure": {"cell": {"a": 12.81, "b": 6.241, "c": 7.226, "beta": 92.92}, "sites": [["Co", "2a", 0, 0, 0], ["H", "4e", 0.0731, 0.1216, 0.6245], ["H", "4e", 0.081, 0.1083, 0.4089], ["H", "4e", 0.2429, 0.0771, 0.1129], ["H", "4e", 0.297, 0.6094, 0.2086], ["H", "4e", 0.3657, 0.2169, 0.4623], ["H", "4e", 0.4592, 0.6549, 0.1498], ["C", "4e", 0.1453, 0.7499, 0.7531], ["C", "4e", 0.2532, 0.7424, 0.6939], ["C", "4e", 0.2941, 0.5618, 0.6264], ["C", "4e", 0.399, 0.535, 0.5641], ["C", "4e", 0.4251, 0.1594, 0.9792], ["C", "4e", 0.4763, 0.6941, 0.5836], ["O", "4e", 0.0764, 0.2084, 0.5131], ["O", "4e", 0.0881, 0.5829, 0.7377], ["O", "4e", 0.114, 0.5747, 0.3181]], "relaxed_in": "r²SCAN+rVV10", "starting_structure": "a measured one from the Crystallography Open Database"}, "ground_state": {"method": "r²SCAN+rVV10", "program": "dft", "energy_above_hull_meV_per_atom": 164, "band_gap_eV": 1.12, "magnetic_order": "ferromagnetic", "kind_of_order_is_decided_in_this_method": false}, "notes_on_the_results": {"notes": ["With 2% less and more volume (steps of 0.02 in ln V), and the shape and atoms relaxed, in the same magnetic order, the pressure changes by +0.40 and −0.35 GPa, which is a bulk modulus of 18.8 GPa. Each 1% of volume changes a by 0.40%, b by 0.42% and c by 0.13%, and the angles too.", "The r²SCAN+rVV10 gap changes by −40 meV when squeezed and by +42 meV when stretched, so dE/d ln V is 2.06 eV and dE/dP is −109.4 meV per GPa.", "The least direct gap changes by −38 meV when squeezed and by +40 meV when stretched, so its dE/d ln V is 1.96 eV and its dE/dP is −104.6 meV per GPa.", "The integral of the spin density's size, which is 0.10 μB per atom, changes by +0.03% when squeezed and by −0.03% when stretched, so d ln m/d ln V is −0.01. The net moment doesn't change.", "The remaining notes are on the crystal's structure and ground state.", "Its volume ends 6% smaller than in the measured structure from which it began.", "The magnetic order is undecided, since the lowest states are too close to rank with confidence."]}, "run_times": {"this_property": ["r²SCAN+rVV10 relaxation in a fixed cell, 9 runs (62 atoms, 80 k-points, spin-polarised): from 82 s (4 steps) to 5.4 min (9 steps) on 16 vCPUs, summing to 27 min.", "r²SCAN+rVV10 single point with band energies, 3 runs (62 atoms, 80 k-points, bands at 41 k-points, spin-polarised): 38 s to 1.7 min each on 16 vCPUs, summing to 3.7 min.", "Together these used 8.3 vCPU-hours."]}}